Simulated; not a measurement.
{"formula": "Ba2NdRuO6", "space_group": "C2/m", "property": "magnetic ground state among collinear orders", "method": {"name": "r²SCAN", "program": "our DFT code", "known_error": "On insulators without a U in our tests, it told rightly whether a magnet has a net moment or is an antiferromagnet in 124 of 135, missed measured ordered moments by 0.4 μB on average, and gave an order to 9 of 22 that really have none. Its competing phases and elements may have used one too. Put on one zero, their energies agreed within 0.13 meV per atom in nine of ten, but about one magnetic run in fifty ended in another state."}, "notes": ["The moments are spins alone, and a site's is that within a sphere whose radius is about 0.4 of its atom's shortest bond. That holds only a third to three quarters of a 4d or 5d ion's spin.", "A label such as O1 counts that element's sites, in the structure's order.", "Nd is calculated as trivalent, with its 4f electrons held in the core, so their moment and levels are left out. Its PAW file is pslibrary's, regenerated with an added f projector that was set by agreement with VASP."], "caution": "Some of these results are doubtful; see the notes after them.", "structure": {"cell": {"a": 10.4, "b": 5.999, "c": 6.043, "beta": 125.31}, "sites": [["Ba", "4i", 0.2487, 0, 0.7468], ["Nd", "2a", 0, 0, 0], ["Ru", "2d", 0, 0.5, 0.5], ["O", "4i", 0.2716, 0, 0.228], ["O", "8j", 0.0227, 0.2699, 0.2951]], "relaxed_in": "r²SCAN", "starting_structure": "a calculated one from the Materials Project"}, "values": {"magnetic_order_without_4f_moments": "antiferromagnetic", "kind_of_order_is_decided_in_this_method": true, "net_moment_without_4f_moments_μB_per_formula_unit": 0.0, "site_moments_without_4f_moments_μB": {"Ru": [1.6, -1.6], "O1": [0.1, -0.1], "O2": [0.1, -0.1]}, "list_of_orders": [{"order": "the ground state's order (spins opposed in 2/3 of the Ru–Ru pairs at 6.00 Å, half at 6.02 Å and all at 6.04 Å)", "energy_meV_per_magnetic_atom": -39}, {"order": "spins opposed in 2/3 of the Ru–Ru pairs at 6.00 Å, all at 6.02 Å and none at 6.04 Å", "energy_meV_per_magnetic_atom": -39}, {"order": "spins opposed in 2/3 of the Ru–Ru pairs at 6.00 Å, half at 6.02 Å and none at 6.04 Å", "energy_meV_per_magnetic_atom": -32}, {"order": "spins opposed in 2/3 of the Ru–Ru pairs at 6.00 Å, none at 6.02 Å and all at 6.04 Å", "energy_meV_per_magnetic_atom": -31}, {"order": "parallel spins", "energy_meV_per_magnetic_atom": 0}]}, "ground_state": {"method": "r²SCAN", "program": "our DFT code", "energy_above_hull_meV_per_atom": 0}, "notes_on_the_results": {"notes": ["By their coarse meshes of k-points, the list's energies can be several meV off.", "Spins are opposed in 2/3 of the Ru–Ru pairs at 6.00 Å and in half at 6.02 Å. The spins form alternating (1 1 −1) layers, 4.3 Å apart.", "This is the lowest state found from seven collinear starts. The list's distances and energies, per Ru, are from rougher runs with fewer k-points, on the structure relaxed from parallel spins. With the full k-points, and relaxed only where that promised a gain, this state lies 39 meV per Ru below parallel spins. Relaxing this order promised next to no gain, so its structure is the one to which the parallel start relaxed. The list leaves out further states, from −31 up.", "Without a U, the gap in r²SCAN of a compound with moments on an open d shell can be several times too narrow.", "The ground state leaves out spin–orbit coupling, which is strong on Ru, and can change or remove the moments, and with them the order and any gap."]}}